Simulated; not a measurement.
{"formula": "Na14Fe2O9", "space_group": "P-1", "property": "Bader charges", "method": {"name": "r²SCAN+U (U = 2.5 eV on Fe), with Bader's analysis of the density", "program": "our DFT code", "known_error": "In our tests on over 100 crystals, our DFT code's and VASP's mean charges of an element differed by 0.01 e in the median, and by about 0.3 e at most, in perchlorates, where our DFT code's match a calculation with all the electrons."}, "notes": ["Sites are numbered by element in the order of the structure's list, and are given only where an element's atoms differ by 0.05 e or more.", "A Bader charge is not an oxidation state: in a salt it's usually smaller, and in an alloy it also counts how the atoms share the space.", "Our own script averages the atoms' charges, and gives any maximum of the density on a bond between two like atoms of a non-metal or metalloid to those atoms.", "The remaining notes are on the crystal's structure and ground state.", "In our tests on oxides, the gap in r²SCAN with a U missed measured ones by 0.5 eV on average, and was about as often too wide as too narrow.", "r²SCAN+U can choose the wrong magnetic order, or give one to a crystal that really has none."], "caution": "The crystal's structure or ground state is in some doubt; see the notes after the results.", "values": {"mean_charges_e": {"Na": 0.83, "Fe": 1.22, "O": -1.56}, "charges_of_unlike_sites_e": {"O1": -1.63, "O2": -1.55, "O3": -1.55, "O4": -1.55, "O5": -1.55}, "mean_basin_volumes_Å3": {"Na": 9.1, "Fe": 13.4, "O": 21.5}}, "structure": {"cell": {"a": 6.564, "b": 6.624, "c": 9.269, "alpha": 89.15, "beta": 89.65, "gamma": 59.87}, "sites": [["Na", "2i", 0, 1.0015, 0.2521], ["Na", "2i", 0.0379, 0.6405, 0.0927], ["Na", "2i", 0.0638, 0.3131, 0.4068], ["Na", "2i", 0.3117, 0.6264, 0.4086], ["Na", "2i", 0.3225, 0.0374, 0.0914], ["Na", "2i", 0.3605, 0.6794, 0.9087], ["Na", "2i", 0.3782, 0.9309, 0.5909], ["Fe", "2i", 0.3324, 0.3309, 0.7394], ["O", "1a", 0, 0, 0], ["O", "2i", 0.0586, 0.2992, 0.6609], ["O", "2i", 0.3064, 0.6402, 0.6655], ["O", "2i", 0.3322, 0.3373, 0.9589], ["O", "2i", 0.3607, 0.9482, 0.3375]], "relaxed_in": "r²SCAN+U (U = 2.5 eV on Fe)", "starting_structure": "a calculated one from the Materials Project"}, "ground_state": {"method": "r²SCAN+U", "program": "our DFT code", "energy_above_hull_meV_per_atom": 45, "magnetic_order": "ferromagnetic", "kind_of_order_is_decided_in_this_method": false}, "notes_on_the_results": {"notes": ["The remaining notes are on the crystal's structure and ground state.", "The magnetic order is undecided, since the lowest states are too close to rank with confidence.", "The gap depends on the order: in r²SCAN+U and on the same k-points, another state, with opposed spins and no net moment, has a gap that is 0.09 eV wider."]}, "run_times": {"this_property": ["Our DFT code, r²SCAN+U single point with Bader charges (25 atoms, 120 k-points, spin-polarised): 2.5 min on 16 vCPUs (Intel Xeon)."]}}